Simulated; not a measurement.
{"formula": "KAg2SbS4", "space_group": "I-42m", "property": "lattice thermal conductivity", "of": {"temperature_K": 300}, "method": {"name": "harmonic phonons by finite displacements in r²SCAN+rVV10", "program": "Our DFT code for the forces and phonopy 4.13 for the interpolation, with our own scripts for the force constants and sums", "known_error": "In our tests of r²SCAN, 11 of 136 crystals with a measured structure had an imaginary mode, and in 7 crystals whose lowest mode was at 20i to 73i cm⁻¹, VASP's lay within 9 cm⁻¹ of it."}, "notes": ["The values leave out spin–orbit coupling.", "The remaining notes are on the crystal's structure and ground state.", "r²SCAN+rVV10 puts Cu's and Ag's filled d levels too high, so such a compound's gap is typically 0.6 to 1.1 eV too narrow, and can close."], "values": {"conductivity_W_per_m_K": null}, "structure": {"cell": {"a": 6.865, "c": 8.349}, "sites": [["K", "2a", 0, 0, 0], ["Ag", "4d", 0, 0.5, 0.25], ["Sb", "2b", 0, 0, 0.5], ["S", "8i", 0.1996, 0.1996, 0.3409]], "relaxed_in": "r²SCAN+rVV10", "starting_structure": "a measured one from the Crystallography Open Database"}, "ground_state": {"method": "r²SCAN+rVV10", "program": "our DFT code", "energy_above_hull_meV_per_atom": 8, "magnetic_order": "none"}, "notes_on_the_results": {"notes": ["No conductivity was calculated, since the Boltzmann equation needs every phonon to be real.", "There are imaginary modes at 1 of the 4 wavevectors that were calculated. The lowest calculated mode is 11i cm⁻¹ at Γ. It has 100% of its kinetic energy on Ag, and moves the atoms mostly along c. Ag moves furthest. So the crystal would probably distort at 0 K, unless zero-point motion prevents it. Heat can make such a structure stable, which harmonic phonons can't show."]}, "run_times": {"this_property": ["Our DFT code, r²SCAN+rVV10 single point, 26 runs: from 24 s (8 atoms, 360 k-points) to 3.1 min (16 atoms, 180 k-points) on 4 vCPUs, summing to 34 min.", "Our DFT code, r²SCAN+rVV10 single point, 9 runs: from 15 s (8 atoms, 360 k-points) to 33 s (16 atoms, 180 k-points) on 16 vCPUs (AMD EPYC), summing to 3.4 min.", "Our DFT code, r²SCAN DFPT permittivity and Born charges with their ground state (8 atoms, 5×5×5 k-mesh, further k-points of its own for the field's response): 24 s on 16 vCPUs (AMD EPYC).", "phonopy, phonon spectrum and thermal properties from given force constants (8 atoms): 2 s on 4 vCPUs (Intel Xeon).", "phonopy, phonon density of states from given force constants (8 atoms): 2 s on 4 vCPUs (Intel Xeon).", "Together these used 3.3 vCPU-hours."]}}